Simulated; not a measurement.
{"formula": "Y3Ru", "space_group": "Pnma", "property": "orbital make-up of the electronic states", "method": {"name": "r²SCAN, with Löwdin's projections of the states", "program": "our DFT code", "known_error": "In our tests on 61 crystals, our DFT code and VASP agreed within 0.05 eV on a centre and 1 point on a share nine times in ten, but another choice of orbitals often changes a share by 10 to 60% of itself, and typically moves a centre by 0.1 eV, or by 0.3 for an early metal's d and 0.7 for a metal's p."}, "notes": ["Our DFT code projects the states on free atoms' orbitals, made orthogonal by Löwdin's method, and our own script averages over energy, so counts and shares are approximate.", "A shell's centre is the mean energy of the middle 80% of its filled states, over all its element's atoms, and its marks are the means around their 10% and 90% points. Its count includes its share of the bonds, so a formally empty shell has one too.", "Energies are from the Fermi level, and states are counted down to −12 eV, or −17 for Y 4d. A shell may have gaps between its marks, so its centre is a mean and needn't be a level. Weight in a distant band can pull a mark far out, and the centre too.", "Densities of states are of both spins, and are converged to about 5%, except beside narrow peaks and in dips. Those at the Fermi level are averaged over about 0.1 eV, so beside a steep edge they take in its tail.", "The rest of the states lies in shells that aren't named, such as most elements' outer s, or in no orbital, as between the atoms. Most metals' empty p shells aren't projected on, so their neighbours' counts and shares take in part of that weight.", "The d shell of Y is wide enough to take in part of the neighbours' states, so its weight in the filled states and at the Fermi level can be too high."], "values": {"filled_shells": {"Y 4d": {"electrons_per_atom": 2.0, "centre_eV": -1.61, "lower_mark_eV": -2.8, "upper_mark_eV": -0.3}, "Ru 4d": {"electrons_per_atom": 7.6, "centre_eV": -2.06, "lower_mark_eV": -2.7, "upper_mark_eV": -1.3}}, "states_at_the_fermi_level_per_eV_per_atom": 0.65, "mean_states_per_eV_per_atom_in_ranges_from_the_fermi_level": {"−1.5 to 0 eV": 0.72, "−0.3 to 0 eV": 0.75, "0 to 0.3 eV": 0.94, "0 to 1.5 eV": 1.15}, "shares_at_the_fermi_level_percent": {"Y 4d": 73, "Ru 4d": 10, "the rest": 17}, "states_at_the_fermi_level_per_eV_per_atom_of_its_element": {"Y 4d": 0.64, "Ru 4d": 0.27}}, "structure": {"cell": {"a": 7.318, "b": 9.211, "c": 6.375}, "sites": [["Y", "4c", 0.0459, 0.25, 0.1329], ["Y", "8d", 0.1748, 0.0657, 0.6707], ["Ru", "4c", 0.386, 0.25, 0.9667]], "relaxed_in": "r²SCAN", "starting_structure": "a calculated one from the Materials Project"}, "ground_state": {"method": "r²SCAN", "program": "our DFT code", "energy_above_hull_meV_per_atom": 0, "magnetic_order": "none"}, "notes_on_the_results": {"notes": ["Within 1.5 eV of the Fermi level the density of states, per eV and atom and averaged over about 0.1 eV, is highest (1.42) at +1.10 eV. Within 1.5 eV of the Fermi level it is lowest (0.48) at −0.85 eV."]}, "run_times": {"this_property": ["Our DFT code, r²SCAN single point with density of states (16 atoms, 120 k-points, 693-point k-mesh for the density of states): 43 s on 16 vCPUs (AMD EPYC)."]}}